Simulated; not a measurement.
{"formula": "Ni3PtO2(BO3)2", "space_group": "C2/m", "property": "band gap and magnetic moments under pressure", "method": {"name": "r²SCAN+U (U = 2.4 eV on Ni), from cells of slightly less and more volume with the shape and atoms relaxed, at 0 K", "program": "dft", "known_error": "In our tests of r²SCAN on nine mostly stiff crystals without moments, the gap's dE/d ln V was on average 1.0 eV from the measured one and its dE/dP 7 meV per GPa, though a soft crystal's error per GPa can be many times that, and those tests say nothing of a magnet's slopes."}, "notes": ["The slopes leave out spin–orbit coupling, which can change them.", "The remaining notes are on the crystal's structure and ground state.", "In our tests on oxides of divalent Mn or Ni, the gap in r²SCAN with a U was mostly too narrow, by up to 1.8 eV.", "r²SCAN+U can choose the wrong magnetic order, or give one to a crystal that really has none."], "values": {"gap_slope_with_pressure_meV_per_GPa": 12.6, "gap_slope_with_log_volume_eV": -2.24, "least_direct_gap_slope_with_log_volume_eV": -2.46, "log_moment_slope_with_log_volume": 0.03, "hydrostatic_bulk_modulus_GPa": 178}, "structure": {"cell": {"a": 16.596, "b": 3.111, "c": 5.221, "beta": 90.97}, "sites": [["Ni", "2a", 0, 0, 0], ["Ni", "4i", 0.1834, 0, 0.344], ["Pt", "2d", 0, 0.5, 0.5], ["B", "4i", 0.3488, 0, 0.1494], ["O", "4i", 0.0589, 0, 0.3418], ["O", "4i", 0.3074, 0, 0.373], ["O", "4i", 0.3203, 0, 0.9087], ["O", "4i", 0.4359, 0, 0.1693]], "relaxed_in": "r²SCAN+U (U = 2.4 eV on Ni)", "starting_structure": "a guess, made by putting other elements into another crystal's structure, and relaxing or resizing it with learned potentials"}, "ground_state": {"method": "r²SCAN+U", "program": "dft", "energy_above_hull_meV_per_atom": 0, "band_gap_eV": 2.51, "band_gap_with_spin_orbit_eV": 2.54, "magnetic_order": "antiferromagnetic"}, "notes_on_the_results": {"notes": ["With 2% less and more volume (steps of 0.02 in ln V), and the shape and atoms relaxed, in the same magnetic order, the pressure changes by +3.72 and −3.40 GPa, which is a bulk modulus of 178 GPa. Each 1% of volume changes a by 0.35%, b by 0.41% and c by 0.24%, and the angles too.", "The r²SCAN+U gap changes by +42 meV when squeezed and by −48 meV when stretched, so dE/d ln V is −2.24 eV and dE/dP is 12.6 meV per GPa.", "The least direct gap changes by +46 meV when squeezed and by −52 meV when stretched, so its dE/d ln V is −2.46 eV and its dE/dP is 13.8 meV per GPa.", "The integral of the spin density's size, which is 0.43 μB per atom, changes by −0.07% when squeezed and by +0.06% when stretched, so d ln m/d ln V is 0.03."]}, "run_times": {"this_property": ["r²SCAN+U relaxation in a fixed cell, 7 runs (28 atoms, 144 k-points, spin-polarised): from 25 s (2 steps) to 2.5 min (5 steps) on 16 vCPUs, summing to 8.8 min.", "r²SCAN+U single point with band energies, 3 runs (28 atoms, 144 k-points, spin-polarised): from 22 s (bands at 64 k-points) to 66 s (bands at 48 k-points) on 16 vCPUs, summing to 2.4 min.", "Together these used 3.0 vCPU-hours."]}}